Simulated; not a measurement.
{"material": "amorphous In₈₀Al₁₁Sn₉ oxide", "nominal_atomic_percent": {"Al": 4.32, "In": 31.43, "O": 60.71, "Sn": 3.54}, "how_its_cells_were_made": "The learned potential PET-MAD-S 1.6 cooled 6 melts of about 100 atoms (starting temperature 3300 to 3600 K) at 72 to 78 K/ps, with its pressure corrected to DFT's, to 45% of their starting temperature, and then to 300 K in a few ps. VASP, in r²SCAN+rVV10 without spin, then relaxed each glass's atoms and volume at 0 K. Springs kept the hot anions from pairing. So fast a quench leaves more disorder than a real glass has, and the composition may really crystallise or unmix.", "cell": "Number 5 of 6. One cell's values scatter about the glass's.", "atoms_in_the_cell": {"Al": 4, "In": 32, "O": 62, "Sn": 4}, "structure": {"method": "A learned potential's quench, last relaxed in r²SCAN+rVV10 by our DFT code.", "cubic_cell_side_angstrom": 10.938, "positions_angstrom": {"Al": [[5.8, 6.0, 7.72], [8.82, 5.3, 9.07], [2.62, 4.89, 1.59], [5.32, 1.49, 4.32]], "In": [[8.13, 1.98, 3.18], [3.87, 8.59, 8.55], [5.14, 2.52, 1.53], [6.95, 9.88, 2.37], [3.88, 10.3, 2.11], [5.22, 8.62, 5.32], [1.29, 9.31, 0.21], [5.0, 0.5, 7.08], [10.25, 9.46, 2.74], [4.35, 3.53, 7.18], [10.7, 4.46, 3.19], [9.16, 10.82, 9.17], [7.6, 3.4, 6.2], [7.35, 5.26, 1.48], [8.49, 8.11, 0.2], [4.97, 5.16, 4.27], [0.97, 3.45, 8.93], [2.56, 2.97, 4.38], [0.02, 6.08, 0.35], [4.81, 7.54, 1.26], [8.26, 10.51, 5.33], [10.41, 5.31, 6.3], [2.28, 7.31, 3.43], [6.42, 10.59, 10.29], [9.23, 3.1, 0.32], [3.36, 1.44, 10.05], [8.31, 7.09, 4.15], [10.88, 1.78, 5.86], [0.28, 8.48, 6.14], [1.16, 1.67, 1.59], [1.36, 0.08, 8.4], [6.72, 2.93, 9.43]], "O": [[3.77, 9.81, 6.31], [0.16, 1.8, 7.89], [3.82, 7.02, 5.04], [8.84, 10.04, 7.23], [1.35, 1.25, 4.36], [2.72, 10.01, 9.81], [4.1, 7.17, 10.2], [5.3, 8.8, 3.22], [2.04, 7.99, 7.47], [5.47, 1.63, 10.49], [0.84, 10.54, 6.41], [6.66, 5.93, 3.37], [8.39, 8.25, 2.4], [8.62, 10.89, 3.29], [1.11, 5.08, 7.57], [10.36, 4.31, 9.95], [9.76, 8.84, 4.65], [7.81, 9.05, 9.33], [9.49, 6.73, 9.94], [3.24, 4.52, 5.59], [9.21, 5.27, 4.57], [10.06, 2.47, 2.17], [4.45, 3.16, 3.42], [9.7, 7.27, 6.97], [5.31, 10.2, 8.66], [6.18, 0.05, 5.33], [1.12, 5.9, 2.32], [8.1, 10.27, 0.57], [6.7, 2.75, 4.49], [10.94, 9.96, 9.53], [5.63, 7.8, 7.39], [6.23, 2.29, 7.52], [3.76, 6.0, 2.49], [1.26, 1.88, 10.43], [0.69, 10.64, 1.73], [3.82, 0.36, 3.88], [10.69, 8.15, 0.99], [6.69, 6.95, 0.57], [5.53, 4.6, 8.95], [5.94, 4.91, 6.25], [8.38, 1.64, 9.87], [5.36, 9.61, 0.8], [4.12, 4.18, 0.66], [8.91, 1.72, 5.39], [1.8, 3.48, 2.41], [3.91, 5.92, 7.86], [9.47, 5.11, 1.59], [0.98, 6.61, 5.19], [3.12, 3.49, 8.96], [9.0, 4.23, 7.53], [3.32, 1.2, 1.22], [2.82, 8.54, 1.64], [1.53, 9.11, 4.16], [3.15, 1.11, 8.02], [6.05, 0.92, 2.68], [7.26, 3.14, 1.58], [1.97, 5.34, 10.87], [4.17, 1.98, 5.72], [7.5, 6.29, 8.23], [7.33, 8.36, 5.53], [0.46, 3.68, 5.04], [7.83, 4.43, 10.3]], "Sn": [[3.76, 5.22, 9.85], [7.92, 8.13, 7.54], [2.47, 6.23, 6.52], [2.4, 10.61, 5.08]]}}, "density": {"method": "The volume that VASP's r²SCAN+rVV10 gave after the learned potential's quench.", "known_error": "It was 4% from the measured density (root mean square) in 45 oxide glasses and dense films.", "g_per_cm3": 6.66}, "thermal_conductivity": {"method": "Calculated by the harmonic theory of Allen and Feldman, in r²SCAN+rVV10 without spin, by our plane-wave PAW DFT code. That relaxed the cell's atoms again at its volume, to 0.003 eV/Å, and found its force constants by perturbation theory, at 500 eV and Γ. They were interpolated to 4×4×4 wavevectors, with the long-ranged forces of the Born charges. A mode's diffusivity sums its couplings to the others by the heat flux, and we gave that sum's delta function a Gaussian's standard deviation of 1.1 meV, which is four spacings of the lower half of the modes. The modes have Bose–Einstein statistics, and the structure is frozen at every temperature. Anharmonicity, the long free paths of sound waves, any electrons' heat and a film's interfaces are left out.", "known_error": "It usually reads low, and it failed its check on films. For about 55 bulk oxide glasses at room temperature, it gave a median 0.8 of the measured value, and 0.65 to 1.1 for eight in ten. About a quarter of those were measured as diffusivities, which we multiplied by our own heat capacities. For 19 oxide and nitride films the median was 0.8 too, but that range was 0.5 to 1.6, and it predicted the changes between one laboratory's films no better than assuming none. In–Zn and In–Ga–Zn oxides read 0.45 to 0.75, and no oxide of Hf or Zr could be checked. Other temperatures are nearly unchecked, and the cold values can be much lower still, as Si₃N₄'s was at 100 K.", "cautions": ["Some of these results are doubtful; see the notes after them."], "at_300_k_w_per_m_k": 0.776, "along_x_y_and_z_at_300_k_w_per_m_k": [0.777, 0.729, 0.821], "by_temperature_w_per_m_k": {"100 K": 0.416, "150 K": 0.557, "200 K": 0.657, "250 K": 0.727, "300 K": 0.776, "400 K": 0.835, "500 K": 0.867, "600 K": 0.886}, "notes_on_the_results": {"cautions": ["In this cell, some interpolated modes away from Γ are imaginary, and are left out."]}}, "dielectric_response": {"method": "Perturbation theory in r²SCAN+rVV10 by our DFT code, on a shifted 2×2×2 mesh, with the ions' part from the harmonic modes at Γ. One soft mode can dominate that part in a cell.", "known_error": "These weren't themselves checked against measurements. In 356 oxide cells both constants were a median 2% above those of a method in VASP, whose static constant erred by about 25% against measured oxides. That one was 1.6 to 1.8 times too high for five of nine films with much La or Zr, and only 0.4 to 0.6 of the four highest measured constants, those of Nb₂O₅, SrTa₂O₆, LaLuO₃ and a bismuth borate.", "electronic_dielectric_constant": 4.39, "static_dielectric_constant": 16.9, "mean_born_charges_e": {"Al": 2.97, "In": 3.27, "O": -2.14, "Sn": 4.0}}, "run_times": ["r²SCAN+rVV10 relaxation, perturbation theory with a field and Allen–Feldman sums in our DFT code (102 atoms): 633 s on 16 vCPUs (AMD EPYC)."]}